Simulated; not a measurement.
{"formula": "C18H10Ca2CuO14", "space_group": "P-1", "property": "magnetic ground state among collinear orders", "method": {"name": "r²SCAN+rVV10", "program": "dft", "known_error": "On insulators without a U in our tests, it told rightly whether a magnet has a net moment or is an antiferromagnet in 124 of 135, missed measured ordered moments by 0.4 μB on average, and gave an order to 9 of 22 that really have none. Its competing phases and elements may have used one too. Put on one zero, their energies agreed within 0.13 meV per atom in nine of ten, but about one magnetic run in fifty ended in another state."}, "notes": ["The moments are spins alone, and a site's is that within a sphere whose radius is about 0.4 of its atom's shortest bond.", "A label such as O2 counts that element's sites, in the structure's order.", "r²SCAN binds monovalent Cu in oxides too weakly against divalent Cu and the metal, by about 0.1 eV for each Cu atom in our test against measurement. So it makes Cu₂O unstable against CuO and Cu, though the real one is stable.", "Without a U, the gap in r²SCAN+rVV10 of a compound with moments on an open d shell can be several times too narrow."], "caution": "Some of these results are doubtful; see the notes after them.", "structure": {"cell": {"a": 6.497, "b": 8.729, "c": 8.873, "alpha": 103.27, "beta": 110.47, "gamma": 92.68}, "sites": [["Ca", "2i", 0.3641, 0.206, 0.4122], ["Cu", "1a", 0, 0, 0], ["H", "2i", 0.0682, 1.0076, 0.6852], ["H", "2i", 0.1077, 0.8347, 0.6096], ["H", "2i", 0.1664, 0.3267, 0.7251], ["H", "2i", 0.3055, 0.5807, 0.2312], ["H", "2i", 0.3355, 0.8329, 0.8753], ["C", "2i", 0.1845, 0.292, 0.0309], ["C", "2i", 0.2099, 0.4377, 0.8212], ["C", "2i", 0.229, 0.4388, 0.9823], ["C", "2i", 0.2524, 0.5792, 0.7827], ["C", "2i", 0.268, 0.5722, 0.6169], ["C", "2i", 0.2904, 0.5817, 0.1058], ["C", "2i", 0.3019, 0.7226, 0.9043], ["C", "2i", 0.3219, 0.7235, 0.0662], ["C", "2i", 0.3754, 0.8746, 0.1978], ["O", "2i", 0.0057, 0.0993, 0.3738], ["O", "2i", 0.1084, 0.161, 0.9157], ["O", "2i", 0.2151, 0.3035, 0.1795], ["O", "2i", 0.2709, 0.4392, 0.5287], ["O", "2i", 0.301, 0.9988, 0.1558], ["O", "2i", 0.2884, 0.7025, 0.578], ["O", "2i", 0.4905, 0.8829, 0.3459]], "relaxed_in": "r²SCAN+rVV10", "starting_structure": "a measured one from the Crystallography Open Database"}, "values": {"magnetic_order": "ferromagnetic", "kind_of_order_is_decided_in_this_method": false, "net_moment_μB_per_formula_unit": 1.0, "magnetisation_T": 0.026, "site_moments_μB": {"Cu": 0.67, "O2": 0.06, "O5": 0.05}}, "ground_state": {"method": "r²SCAN+rVV10", "program": "dft", "energy_above_hull_meV_per_atom": 148}, "notes_on_the_results": {"notes": ["The lowest orders that were compared lie within 1 meV per magnetic atom of each other, so in this method the crystal would order only below about 10 K, if at all, unless other pairs of spins couple more strongly.", "The magnetic order is undecided, since the lowest states are too close to rank with confidence. One of them has opposed spins and no net moment, and the values are for another.", "This is the lowest state found from nine collinear starts. With the full k-points, and relaxed only where that promised a gain, the best other state, in which the share of Cu–Cu pairs that are opposed is all at 6.50 Å, none at 8.73 Å and none at 8.87 Å, lies within 0.1 meV per Cu of it."]}}